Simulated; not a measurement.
{"formula": "Rb3Y3PuTe8", "space_group": "R-3m", "property": "Bader charges", "method": {"name": "r²SCAN+rVV10, with Bader's analysis of the density", "program": "our DFT code", "known_error": "In our tests on over 100 crystals, our DFT code's and VASP's mean charges of an element differed by 0.01 e in the median, and by about 0.3 e at most, in perchlorates, where our DFT code's match a calculation with all the electrons."}, "notes": ["Sites are numbered by element in the order of the structure's list, and are given only where an element's atoms differ by 0.05 e or more.", "A Bader charge is not an oxidation state: in a salt it's usually smaller, and in an alloy it also counts how the atoms share the space.", "Our own script averages the atoms' charges, and gives any maximum of the density on a bond between two like atoms of a non-metal or metalloid to those atoms.", "The values leave out spin–orbit coupling.", "The remaining notes are on the crystal's structure and ground state.", "A partly filled 5f shell has several states in r²SCAN, and a calculation can end in one that is up to 0.1 eV per atom above the lowest, with another gap and another ranking of the magnetic orders.", "The ground state's band edges weren't searched for again with spin–orbit coupling, so its gap with that may be too wide. The ground state's two gaps alone don't show whether spin–orbit coupling has inverted the bands.", "With spin–orbit coupling a gap in r²SCAN+rVV10 is usually too narrow, unless the bands are inverted, so it needn't be nearer the real one than the gap without.", "r²SCAN+rVV10 can choose the wrong magnetic order, or give one to a crystal that really has none."], "caution": "The crystal's structure or ground state is in some doubt; see the notes after the results.", "structure": {"cell": {"a": 8.873, "c": 25.683}, "sites": [["Rb", "9d", 0.5, 0, 0.5], ["Y", "9e", 0.5, 0, 0], ["Pu", "3a", 0, 0, 0], ["Te", "6c", 0, 0, 0.266], ["Te", "18h", 0.167, 0.833, 0.0668]], "relaxed_in": "r²SCAN+rVV10", "starting_structure": "a calculated one from the Alexandria database"}, "values": {"mean_charges_e": {"Rb": 0.79, "Y": 1.87, "Pu": 1.64, "Te": -1.2}, "charges_of_unlike_sites_e": {"Te1": -1.32, "Te2": -1.17}, "mean_basin_volumes_Å3": {"Rb": 30.2, "Y": 16.5, "Pu": 22.3, "Te": 50.4}}, "ground_state": {"method": "r²SCAN+rVV10", "program": "our DFT code", "energy_above_hull_meV_per_atom": 44, "magnetic_order": "antiferromagnetic", "kind_of_order_is_decided_in_this_method": false}, "notes_on_the_results": {"notes": ["The basins leave out 3% of the cell, where the density is under 0.001 electrons per bohr³.", "The remaining notes are on the crystal's structure and ground state.", "The ground state's moments on plutonium are the spins alone, without the orbital moments that spin–orbit coupling brings. The real moments on plutonium, and their order, may be quite different, or they may vanish.", "In its magnetic order, a distortion strains the crystal by up to 0.3%, which is averaged out in the structure that is given.", "In r²SCAN+rVV10, a gap as narrow as this crystal's is often half the real one, or less."]}, "run_times": {"this_property": ["Our DFT code, r²SCAN+rVV10 single point with Bader charges (30 atoms, 36 k-points, spin-polarised): 2.8 min on 16 vCPUs (Intel Xeon)."]}}